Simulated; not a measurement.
{"step": "MoCp2Cl2* → MoCp2Cl* + Cl*", "covered_by": "Cl*, 12 in the cell, or 6.8 a nm²", "abbreviations": {"Cp": "cyclopentadienyl, C5H5"}, "face": "Mo(110)", "about": "Part of a network of reactions for the thermal atomic layer deposition of Mo on itself. The slab was cut from the crystal at rev-vdW-DF2's lattice (a = 3.149 Å), and is 6.7 Å thick, with its lowest 50% of atoms held. In rev-vdW-DF2's tests of this slab with Cl, CO and an adatom, a finer k-mesh than the energies' moved an energy of adsorption by up to 0.03 eV (1.5%), a wider cell (where the site was the same) by 0.02 eV (0.8%), and more held layers by 0.02 eV (0.9%), where the percentages are of those energies' mean size. ", "method": "Plane-wave PAW DFT in our DFT code. rev-vdW-DF2 made the structures and vibrations, from starts that learned potentials proposed, and r²SCAN+rVV10, optB88-vdW and RPBE are single points on those structures. optB88-vdW is close kin to rev-vdW-DF2, so their agreement shows little. RPBE has no dispersion, so it binds large fragments too weakly, to the slab and to each other. A star marks what is adsorbed. Energies are electronic, with no zero-point energy unless they say so. PET-MAD ran with D3 dispersion. The slab is Mo100, with its lowest 50 atoms held, in a cell of 1.75 nm² by 27.5 Å, with a dipole correction. Its k-mesh is 2×2 shifted for structures and 3×3 for energies, which are extrapolated from a Gaussian smearing of 0.2 eV. Each energy had a search for lower electronic states. rev-vdW-DF2's also tested for a magnet, and the other methods have spin only where it found one. In a bond or a structure the slab's atoms are marked (s) and the layer's (l), and z is from the slab's highest atom under the layer alone. Atoms count as bonded within 1.22 times the sum of their covalent radii plus 0.1 Å, and hollows of different stacking aren't told apart. Wavenumbers are with the slab held still, so by the reduced mass the stretch of a bond to one of its atoms is too low, by up to about half where that atom is much the lighter. The layer is held still too, so the stretch of a heavy atom's bond to one of its light atoms can be several times too low. The layer's copies are spectators, and whatever the equation names is added to them. Every structure has that same count, which stay whole on the slab but are arranged anew, and its energy is taken against the layer alone, as its own search arranged it, which needn't be the lowest way. What is added can squeeze the spectators into the rest of a small cell, which can cost more than on a wide face at this coverage. Only a metal atom that is added, bare or in a complex, may bond to spectators, and not if one of its ligands is their like. Any other bond to one counts as another species, and so as another step. Whether such a layer would form, or last at a process's temperature, isn't tested here. Each reactant and product is at its lowest found, in a cell of its own with the whole layer. But MoCp2Cl2* was sought by landing the free molecule, so a lower form may lie behind a barrier. A path may pass through such a form, and the values still count from the given one.", "the_layer_alone_in_rev-vdW-DF2": {"copies_by_their_bonds": {"Cl to 3 Mo": 11, "Cl to 2 Mo": 1}}, "search": "The learned potential PET-MAD began 18 scans and 40 guesses with the bonds half made, tried tops in 64 further arrangements of the spectators, and refined the lowest. A further search put DFT's top on the clean face among the spectators. DFT tried only the lowest few paths, and a lower one may exist. Moves between sites, of the spectators too, are taken to be faster than the step.", "known_errors": ["Against 15 barriers of small molecules on Ru, Rh, Ir and NiAl, derived from measurements (three are those of functionals that match molecular beams, one of them RPBE), the mean absolute error was 0.41 eV (46% of the mean size) in rev-vdW-DF2, 0.50 (55%) in r²SCAN+rVV10, 0.35 (39%) in optB88-vdW and 0.16 (18%) in RPBE. On average rev-vdW-DF2 put the 7 from the gas 0.56 eV (77%) too low, the 5 splittings on the surface 0.29 eV (31%) too low and the 3 recombinations 0.28 eV (22%) too high. In rev-vdW-DF2, 29 differences between them of over 0.2 eV (0.87 on average) were 58% off, and 86% had the right sign. So rev-vdW-DF2 missed our pass mark (0.2 eV and 25%, with differences under 50% off and 85% right in sign). RPBE met it. Trends between faces are barely tested. No measured case had a halogen, a precursor or a large ligand, or was on Mo or a silicide.", "In all 26 whole reactions that were checked against tabulated enthalpies (of metal halides, carbonyls and RuO₄), all four methods put the way from the gaseous precursor to the film too far uphill, by a mean 1.6 to 1.9 eV a molecule (47% to 57% of the mean size). Their spread doesn't show this error, and how it's shared among the steps is unknown.", "That check is of clean faces. Among spectators only two values were checked, water's binding among O on Ru and CO's barrier to burning among O on Rh (with 0.44 of a layer, against the measured 0.5), and the mean absolute error was 0.18 eV (20% of the mean size) in rev-vdW-DF2, 0.33 (37%) in r²SCAN+rVV10, 0.18 (21%) in optB88-vdW and 0.27 (30%) in RPBE. These are too few for a pass.", "A lower arrangement may exist. A fragment that is no step's reactant has seldom had such a start.", "Of 161 random states and tops on covered faces, a search twice as long from another seed found one lower by over 0.1 eV for 29 (18%), by 1.12 eV at most, and only a higher one for 25. It found one for 1 of the 2 that had none.", "In 14 random cases with no spin in the narrower cells, VASP's r²SCAN+rVV10 gave the saddles' heights over their two ends within 0.008 eV of this program's on average (1.0% of their mean size), and 0.04 eV at worst."], "outcome": "On the lowest proposed path DFT found no saddle, and its start relaxed straight to the products. The top is no stationary point: DFT relaxed it with its reacting coordinates held where PET-MAD's path was highest, and with springs on any other bond within the adsorbate that was about to part.", "top_above_the_reactants_eV": {"covered": {"rev-vdW-DF2": 0.24, "r²SCAN+rVV10": 0.28, "optB88-vdW": 0.22, "RPBE": 0.07, "range": "0.21 eV, 104% of their mean size (0.06 eV without RPBE)"}, "clean": {"rev-vdW-DF2": 0.26, "r²SCAN+rVV10": 0.28, "optB88-vdW": 0.28, "RPBE": 0.29}}, "top_above_the_free_molecule_eV": {"covered": {"rev-vdW-DF2": -1.23, "r²SCAN+rVV10": -1.42, "optB88-vdW": -1.42, "RPBE": 0.74, "range": "2.16 eV, 180% of their mean size (0.19 eV without RPBE)", "signs": "differ, but only by RPBE's"}, "clean": {"rev-vdW-DF2": -3.02, "r²SCAN+rVV10": -3.32, "optB88-vdW": -2.81, "RPBE": -0.64}}, "rates": {"about": "By transition-state theory, at kT/h over the highest in free energy of the top and the two sides, with no tunnelling, diffusion or count of equivalent paths. Where two fragments meet, a constant is per site, and is to be multiplied by both coverages. The adsorbate's atoms vibrate harmonically on a rigid slab, with imaginary modes and those under 50 cm⁻¹ raised to that, which understates the entropy of what is loosely bound. They leave out the layer's own vibrations and the entropy of its arrangements. The products apart have no energy here, so no rise to them is counted.", "°C": [200, 300, 400], "forward": {"rev-vdW-DF2_zero_point_change_to_the_top_eV": -0.02, "rev-vdW-DF2_prefactor_over_the_top_at_300_°C_per_s": "1.9e+12", "log10_rate_constant_per_s": {"rev-vdW-DF2": [9.9, 10.4, 10.7], "r²SCAN+rVV10": [9.5, 10.0, 10.3], "optB88-vdW": [10.1, 10.5, 10.8], "RPBE": [11.7, 11.8, 11.9], "range": [2.2, 1.8, 1.6], "range_without_RPBE": [0.6, 0.5, 0.5]}}, "from_the_gas": {"about": "Of an ideal gas that is trapped at every collision, and then either leaves or takes this step, on 15 sites a nm². It assumes a free way to where the path begins, which may be a ready hole in the layer, so the real chance may be orders of magnitude lower.", "collisions_per_site_and_s_at_10_Pa": [4700.0, 4300.0, 3900.0], "log10_chance_per_collision_if_the_way_in_is_free": {"rev-vdW-DF2": [0.0, 0.0, 0.0], "r²SCAN+rVV10": [0.0, 0.0, 0.0], "optB88-vdW": [0.0, 0.0, 0.0], "RPBE": [-14.2, -12.6, -11.5], "range": [14.2, 12.6, 11.5], "range_without_RPBE": [0.0, 0.0, 0.0]}}}, "in_rev-vdW-DF2": {"apart": {"MoCp2Cl2*": "Cl to 2 Mo; Cl to 1 Mo"}, "along_the_path": {"top": {"eV_against_the_top_on_the_structures_mesh": 0.0, "parting_Mo1–Cl22_Å": 2.96, "bonded": "Cl to 2 Mo; Cl to 1 Mo"}, "after": {"eV_against_the_top_on_the_structures_mesh": -0.2, "parting_Mo1–Cl22_Å": 3.98, "bonded": "Cl to 3 Mo; Cl to 1 Mo"}}, "at_the_top": {"bonds_to_the_slab_Å": {"Cl22–Mo(s)": [2.54, 2.56], "Cl23–Mo(s)": [2.58]}, "own_bonds_Å": {"Mo1–C2": 2.39, "Mo1–C4": 2.36, "C2–C4": 1.43, "Mo1–C6": 2.3, "C4–C6": 1.42, "Mo1–C8": 2.24, "C6–C8": 1.43, "Mo1–C10": 2.34, "C2–C10": 1.41, "C8–C10": 1.44, "Mo1–C12": 2.41, "Mo1–C14": 2.38, "C12–C14": 1.42, "Mo1–C16": 2.27, "C14–C16": 1.42, "Mo1–C18": 2.2, "C16–C18": 1.44, "Mo1–C20": 2.28, "C12–C20": 1.42, "C18–C20": 1.44, "Mo1–Cl22": 2.96, "Mo1–Cl23": 2.58}, "bader_charge_e": -0.36, "bader_charges_e": {"Mo1": 1.31, "C2": -0.1, "C4": -0.12, "C6": -0.12, "C8": -0.15, "C10": -0.11, "C12": -0.1, "C14": -0.11, "C16": -0.14, "C18": -0.14, "C20": -0.14, "Cl22": -0.58, "Cl23": -0.6}, "work_function_eV": {"the_layer_alone": 4.7, "with_it": 3.48}, "wavenumbers_cm-1": "13 46 48 58 87 108 108 131 134 155 176 188 197 203 208 278 303 320 355 359 395 560 569 575 588 760 771 791 797 814 814 820 821 831 843 875 880 903 904 975 984 1009 1024 1045 1053 1061 1066 1105 1117 1243 1246 1337 1339 1354 1373 1397 1399 1415 1437 3130 3140 3141 3149 3154 3155 3164 3166 3171 3177", "to_the_nearest_spectators_Å": ["H9–Cl(l) 2.54", "Cl22–Cl(l) 3.28", "Cl22–Cl(l) 3.33"], "structure_Å": "Mo1 0.00 0.00 4.56; C2 1.39 -1.32 5.98; H3 1.95 -0.96 6.85; C4 0.06 -1.86 6.01; H5 -0.56 -1.97 6.89; C6 -0.29 -2.27 4.70; H7 -1.21 -2.77 4.41; C8 0.83 -1.96 3.86; H9 0.89 -2.14 2.79; C10 1.87 -1.39 4.66; H11 2.84 -1.05 4.32; C12 -1.80 1.61 4.61; H13 -2.59 1.73 3.87; C14 -0.56 2.31 4.65; H15 -0.22 3.04 3.92; C16 0.19 1.90 5.79; H17 1.14 2.30 6.10; C18 -0.62 0.91 6.47; H19 -0.37 0.43 7.40; C20 -1.83 0.71 5.71; H21 -2.67 0.06 5.97; Cl22 -1.63 -0.49 2.14; Cl23 1.35 0.94 2.57; Mo(s) -0.82 -1.69 0.02; Mo(s) -1.65 0.85 -0.02; Mo(s) 1.08 0.85 0.01; Cl(l) 3.18 -2.59 1.80; Cl(l) -0.99 -3.70 1.84; Cl(l) -1.54 2.81 1.75"}}, "notes": ["MoCp2Cl2* is bound differently on the clean face (Mo to 1 Mo; C to 2 Mo (×2); C to 1 Mo (×3); H to 1 Mo; Cl to 2 Mo; Cl to 1 Mo), so the two faces' values are of unlike states.", "The two faces' tops are bound in unlike ways, so their difference includes a change of path.", "In RPBE the reactant lies above the free molecule at this structure, so barriers and rates from that state mean little there."], "doubts": ["The barrier to getting through the layer from the gas has no estimate here, and may be what limits this step.", "Some of these results are doubtful; see the notes after them."], "notes_on_the_results": {"doubts": ["In rev-vdW-DF2 3 of 7 starts of MoCp2Cl2* didn't stay as they were. The lowest of those became MoH(cyclo[CCHCHCHCH])CpCl2*, 0.54 eV below the given state, which may be short-lived.", "In rev-vdW-DF2 1 of 5 starts of MoCp2Cl2* on the clean face didn't stay as they were. The lowest of those became Mo(cyclo[CCHCHCHCH])CpCl* + Cl* + H*, 3.15 eV below the given state, which may be short-lived.", "On PET-MAD 28 of 64 starts of MoCp2Cl2* on the clean face broke up, so it may split as it lands. Its state is only the lowest that stayed whole."]}, "run_times": ["a search for a fragment's layers with the learned potential PET-MAD (125 atoms): 3,703 s on 16 vCPUs (Intel Xeon).", "anneals by molecular dynamics, and relaxations with a learned potential, and not DFT (112 atoms): 143 s on one shared H100.", "relaxations with a learned potential, and not DFT (112 atoms): 2 s on one shared H100.", "rev-vdW-DF2 relaxation of a slab in our DFT code, 4 runs (112 atoms): 140 to 369 s each on 16 vCPUs (AMD EPYC, Intel Xeon).", "rev-vdW-DF2 single point on a slab in our DFT code, with a search for lower electronic states, 2 runs (112 atoms): 100 to 813 s each on 16 vCPUs (AMD EPYC, Intel Xeon).", "a search for a fragment's poses with the learned potential PET-MAD (123 atoms): 696 s on 16 vCPUs (AMD EPYC).", "a search for a step's saddles with the learned potential PET-MAD, 3 runs (123 to 135 atoms): 1,319 to 2,912 s each on 16 vCPUs (AMD EPYC, Intel Xeon).", "a search for a fragment's poses among spectators with the learned potential PET-MAD (135 atoms): 792 s on 16 vCPUs (Intel Xeon).", "rev-vdW-DF2 search for a saddle and its ends in our DFT code, with the learned potential PET-MAD choosing the steps (135 atoms): 8,579 s on 16 vCPUs (Intel Xeon).", "a run of our DFT code that needed more memory, 2 runs (112 to 135 atoms): 932 to 6,136 s each on 16 vCPUs (Intel Xeon).", "rev-vdW-DF2 single point on a slab in our DFT code, with a search for lower electronic states, 2 runs (112 to 135 atoms): 616 to 699 s each on 32 vCPUs (AMD EPYC, Intel Xeon).", "r²SCAN+rVV10 single point on a slab in our DFT code, with a search for lower electronic states, 2 runs (112 to 135 atoms): 539 to 969 s each on 16 vCPUs (Intel Xeon).", "optB88-vdW single point on a slab in our DFT code, with a search for lower electronic states, 2 runs (112 to 135 atoms): 95 to 204 s each on 16 vCPUs (AMD EPYC, Intel Xeon).", "RPBE single point on a slab in our DFT code, with a search for lower electronic states, 2 runs (112 to 135 atoms): 142 to 158 s each on 16 vCPUs (Intel Xeon).", "rev-vdW-DF2 force constants of an adsorbate by finite differences in our DFT code (135 atoms): 2,601 s on 32 vCPUs (AMD EPYC).", "rev-vdW-DF2 force constants of an adsorbate by finite differences in our DFT code, 3 runs (135 atoms): 2,942 to 9,879 s each on 16 vCPUs (AMD EPYC, Intel Xeon)."]}